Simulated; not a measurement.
{"formula": "HfNi4P2", "space_group": "P4_2/mnm", "property": "surface energy and work function", "of": {"face": "(1 0 0)", "terminations": ["Ni, with Ni at 0.58 Å and P at 0.94 Å beneath it as cut", "Hf, with Ni at 0.57 Å beneath it as cut"]}, "method": {"name": "r²SCAN on a slab", "program": "dft", "known_error": "In our r²SCAN tests, work functions were 0.2 eV too low on average and up to 0.7 (37 faces of 16 crystals), and five elements' mean surface energies within 21% of measurement; compounds' are untested."}, "notes": ["The slab has no spin, so any moment that Ni would take up at the face is left out.", "The surface stress is rough: in our test on one face of a metal, it went from 0.8 to 1.9 N/m with the mesh and the thickness.", "The cut breaks 24.7 Hf–Ni (2.95 to 3.09 Å), 24.7 Ni–Ni (2.53 to 2.57 Å), 12.4 Hf–P (2.73 to 2.77 Å) and 8.2 Ni–P (2.22 Å) bonds per nm², for the two new faces together.", "The slab's two sides differ, so its energy and stress are their means, and any pair of numbers is in the order of the terminations.", "The slab is bare and stoichiometric. A learned potential (PET-OMat) chose its cut and starting positions, from which r²SCAN relaxed it, with its middle held. A reconstruction may have been missed, and no other thickness was tried.", "The values leave out spin–orbit coupling."], "structure": {"cell": {"a": 6.874, "c": 3.53}, "sites": [["Hf", "2a", 0, 0, 0], ["Ni", "8i", 0.1672, 0.5833, 0], ["P", "4f", 0.2805, 0.2805, 0]], "relaxed_in": "r²SCAN", "starting_structure": "a calculated one from the Materials Project", "slab": {"atoms": 28, "thickness_A": 13.7, "surface_cell": {"a": 3.53, "b": 6.87, "gamma": 90.0}}}, "values": {"mean_surface_energy_J_per_m2": 2.32, "work_function_eV": [4.72, 3.73], "mean_tensile_surface_stress_averaged_over_directions_N_per_m": 0.4, "outer_atoms_move_out_from_slab_middle_A": [{"Ni": -0.27}, {"Hf": -0.36}]}, "ground_state": {"method": "r²SCAN", "program": "dft", "energy_above_hull_meV_per_atom": 0, "magnetic_order": "none"}, "notes_on_the_results": {"notes": ["Another cut of this face gives 2.32 J/m²."]}, "run_times": {"this_property": ["The learned potential PET-OMat, first guess at the structure, which DFT may not use (14 atoms): 14 s on 4 vCPUs (AMD EPYC).", "The learned potential PET-OMat, screening and relaxations of candidate slabs, 3 runs (at most 112 atoms): from 88 s (1 face) to 3.3 min (12 faces) on 16 vCPUs, summing to 7.3 min.", "r²SCAN relaxation in a fixed cell, 5 runs (cell with vacuum): from 52 s (42 atoms, 44 k-points, 5 steps) to 9.8 min (84 atoms, 36 k-points, 6 steps) on 16 vCPUs, summing to 15 min.", "r²SCAN single point, 9 runs: from 32 s (14 atoms, 1,280 k-points) to 9.2 min (84 atoms, 64 k-points, cell with vacuum) on 16 vCPUs, summing to 24 min.", "r²SCAN single point (14 atoms, 1,176 k-points): 2.4 min on 4 vCPUs (AMD EPYC 9R45).", "Together these used 13 vCPU-hours.", "These runs were for 5 cuts of its faces together."]}}